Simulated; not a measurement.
{"formula": "MgCd4S5", "space_group": "I-4", "property": "phonon spectrum", "method": {"name": "harmonic phonons by finite displacements in r²SCAN+rVV10", "program": "The DFT code for the forces and phonopy 4.13 for the dynamical matrices, with our own scripts for the force constants, their interpolation and the sums", "known_error": "In our tests of r²SCAN on insulators without moments, the highest optical frequency at Γ, without any longitudinal shift, was typically 1.3% from the measured one (91 crystals) and the entropy at 298 K 1.2% (62), with nine in ten within about 6 and 4%, but one soft polar mode was 30% too low. Those tests had phonopy's usual interpolation, and not this one, which hasn't been tested against measurement. It's least sure for the softest sound waves, which it can make too stiff or too soft, and so for the displacements, above all in layers, chains or molecules."}, "notes": ["The force constants are from frozen waves at 4 distinct wavevectors, on a superlattice that is at least 11 Å across.", "The LO–TO splitting is from Born charges and ε∞ found by perturbation theory with r²SCAN.", "The optical frequencies at Γ are without the shift of the longitudinal modes.", "The sums over the modes are given whether or not the crystal survives to each temperature, and leave out anharmonicity and thermal expansion.", "An instability between the calculated wavevectors could be missed, as could a weak one to a uniform strain.", "The Debye temperature is that of a Debye spectrum with the same mean frequency, and can lie far from the usual one, which rests on the sound waves.", "Wavevectors q are in the reciprocal axes of the conventional cell. After ≡ comes the shortest equivalent one.", "The remaining notes are on the crystal's structure and ground state.", "The gap in r²SCAN+rVV10 is typically 20 to 30% too narrow, by our tests."], "values": {"has_imaginary_modes": false, "highest_frequency_cm-1": 369, "optical_frequencies_at_gamma_cm-1": [59, 59, 66, 66, 71, 83, 83, 96, 134, 178, 182, 182, 249, 249, 250, 266, 273, 273, 278, 280, 282, 290, 290, 295, 345, 345, 347], "highest_longitudinal_frequency_at_gamma_cm-1": 369, "frequencies_at_zone_boundary_cm-1": {"q = (1/2, 1/2, 0)": [38, 42, 50, 50, 55, 56, 63, 69, 85, 90, 96, 120, 170, 185, 193, 246, 255, 265, 268, 268, 278, 281, 281, 284, 290, 292, 297, 345, 349, 366], "q = (1/2, 0, 1/2)": [41, 42, 44, 50, 53, 59, 63, 69, 82, 88, 115, 129, 172, 182, 186, 250, 254, 257, 261, 262, 271, 279, 282, 287, 291, 297, 301, 347, 349, 356], "q = (0, 0, 1) ≡ (1, 0, 0)": [50, 51, 51, 51, 55, 55, 56, 71, 71, 83, 118, 123, 173, 173, 194, 256, 262, 262, 263, 268, 272, 272, 283, 289, 289, 292, 298, 349, 356, 356]}, "dispersion_cm-1": {"(ζ, 0, 0)": {"ζ = 0": [0, 0, 0, 59, 59, 66, 66, 71, 83, 84, 96, 134, 178, 182, 186, 249, 250, 266, 272, 273, 278, 280, 282, 285, 290, 294, 295, 345, 347, 369], "ζ = 1/2*": [33, 38, 48, 54, 56, 60, 65, 68, 79, 89, 89, 130, 177, 183, 187, 250, 255, 263, 269, 272, 274, 277, 282, 288, 289, 293, 296, 346, 351, 363], "ζ = 1": [50, 51, 51, 51, 55, 55, 56, 71, 71, 83, 118, 123, 173, 173, 194, 256, 262, 262, 263, 268, 272, 272, 283, 289, 289, 292, 298, 349, 356, 356]}, "(ζ, ζ, 0)": {"ζ = 0": [0, 0, 0, 59, 59, 66, 66, 71, 83, 84, 96, 134, 178, 182, 186, 249, 250, 266, 272, 273, 278, 280, 282, 285, 290, 294, 295, 345, 347, 369], "ζ = 1/4*": [21, 32, 52, 53, 55, 60, 63, 66, 80, 87, 93, 131, 176, 184, 187, 248, 252, 265, 269, 273, 277, 280, 282, 285, 290, 293, 296, 345, 348, 368], "ζ = 1/2": [38, 42, 50, 50, 55, 56, 63, 69, 85, 90, 96, 120, 170, 185, 193, 246, 255, 265, 268, 268, 278, 281, 281, 284, 290, 292, 297, 345, 349, 366]}, "(0, 0, ζ)": {"ζ = 0": [0, 0, 0, 59, 59, 66, 66, 71, 83, 83, 96, 134, 182, 182, 182, 249, 249, 266, 273, 273, 275, 280, 280, 290, 290, 295, 296, 345, 345, 369], "ζ = 1/2*": [46, 46, 47, 51, 51, 56, 63, 70, 81, 81, 110, 130, 179, 182, 182, 255, 255, 257, 265, 265, 265, 266, 284, 292, 292, 297, 300, 348, 348, 356], "ζ = 1": [50, 51, 51, 51, 55, 55, 56, 71, 71, 83, 118, 123, 173, 173, 194, 256, 262, 262, 263, 268, 272, 272, 283, 289, 289, 292, 298, 349, 356, 356]}}, "density_of_states": {"bin_width_cm-1": 20, "percent_of_modes": [0, 3, 16, 9, 6, 2, 4, 0, 4, 6, 0, 0, 8, 15, 16, 1, 0, 9, 1]}, "mean_frequency_cm-1": 191, "mean_frequency_by_element_cm-1": {"Mg": 262, "Cd": 99, "S": 250}, "debye_temperature_of_the_mean_frequency_K": 366, "widest_gap_cm-1": 52, "branch_groups": [{"branches": 12, "range_cm-1": [0, 134], "kinetic_energy_percent": {"Cd": 81, "S": 15}}, {"branches": 3, "range_cm-1": [170, 194], "kinetic_energy_percent": {"S": 38, "Cd": 33, "Mg": 29}}, {"branches": 12, "range_cm-1": [246, 301], "kinetic_energy_percent": {"S": 89, "Cd": 10}}, {"branches": 3, "range_cm-1": [345, 369], "kinetic_energy_percent": {"Mg": 53, "S": 46}}], "zero_point_energy_meV_per_atom": 35.5, "vibrational_free_energy_meV_per_atom": {"50 K": 34, "100 K": 30, "200 K": 9, "298 K": -21, "600 K": -156, "1000 K": -395}, "vibrational_entropy_J_per_K_mol_atoms": {"50 K": 5.7, "100 K": 13.1, "200 K": 25.3, "298 K": 34.0, "600 K": 50.7, "1000 K": 63.2}, "isochoric_heat_capacity_J_per_K_mol_atoms": {"50 K": 7.9, "100 K": 14.1, "200 K": 20.7, "298 K": 22.8, "600 K": 24.4, "1000 K": 24.7}, "isochoric_specific_heat_at_298_K_J_per_g_K": 0.36, "mean_on_site_force_constant_N_per_m": {"Mg": 114, "Cd": 99, "S": 129}, "rms_displacement_along_one_axis_at_298_K_Å": {"Mg": 0.12, "Cd": 0.133, "S": 0.118}, "rms_displacement_along_one_axis_at_0_K_Å": {"Mg": 0.06, "Cd": 0.047, "S": 0.054}, "rms_displacement_by_axis_at_298_K_Å": {"Mg": {"c": 0.121, "perpendicular to c": 0.12}, "Cd": {"c": 0.134, "perpendicular to c": 0.133}, "S": {"c": 0.118, "perpendicular to c": 0.117}}}, "structure": {"cell": {"a": 9.181, "c": 5.81}, "sites": [["Mg", "2a", 0, 0, 0], ["Cd", "8g", 0.1005, 0.2981, 0.5008], ["S", "2c", 0, 0.5, 0.25], ["S", "8g", 0.0966, 0.8053, 0.7585]], "relaxed_in": "r²SCAN+rVV10", "starting_structure": "a calculated one, made by putting other elements into a structure from the Materials Project or the Crystallography Open Database and relaxing it with the learned potential PET-OMat"}, "ground_state": {"method": "r²SCAN+rVV10", "program": "dft", "energy_above_hull_meV_per_atom": 14, "magnetic_order": "none"}, "notes_on_the_results": {"notes": ["For the interpolation, each force constant, apart from the dipoles' part, which is summed by Ewald's method, is shared among its pair's periodic images, with weights that fall as the seventh power of their distance, and the shares are then adjusted to meet Born and Huang's conditions of rotational invariance and zero stress. That leaves the modes at the superlattice's own wavevectors as they were calculated.", "The zone's boundary is listed only where a wave doubles the cell. The softest mode there has 82% of its kinetic energy on Cd and 18% on S, and moves the atoms mostly perpendicular to c. Cd moves furthest.", "The dispersion's lines are in the reciprocal axes of the conventional cell, and run from Γ up to the wave that doubles the primitive cell. A point with * is interpolated, which is least sure for the lowest branches, and can make a real mode imaginary, or an imaginary one real. At ζ = 0 the longitudinal modes have their shift for that direction."]}, "run_times": {"this_property": ["r²SCAN+rVV10 single point, 71 runs: from 11 s (10 atoms, 128 k-points) to 33 s (20 atoms, 64 k-points) on 16 vCPUs (AMD EPYC), summing to 25 min.", "r²SCAN DFPT permittivity and Born charges with their ground state (10 atoms, 81 k-points, further k-points of its own for the field's response): 35 s on 16 vCPUs (AMD EPYC).", "phonopy, phonon spectrum and thermal properties from given force constants (10 atoms): 3 s on 4 vCPUs (AMD EPYC).", "phonopy, phonon spectrum and thermal properties from given force constants (10 atoms): 18 s on 1 vCPU (Intel Xeon).", "phonopy, phonon density of states from given force constants (10 atoms): 7 s on 1 vCPU (Intel Xeon).", "phonopy, phonon dispersion from given force constants (10 atoms): 1 s on 1 vCPU (Intel Xeon).", "Together these used 6.8 vCPU-hours."]}}